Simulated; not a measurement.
{"series": "Core levels after adsorption of MoO2Cl2 on AlN(10-10)", "what_changes": "how the surface is ended", "about": "These values are gathered from the members' own records, and the series may have further members that aren't given here. A pair of members is compared in the methods that have both. The methods disagree on it if two put it in opposite orders, each by more than any stated margin, and it's otherwise too close to tell if one is within that margin. Signs are counted likewise. A percentage is null where the mean size is within the margin. Agreement between methods doesn't show that they're right.", "quantities": [{"quantity": "Mo 3d5/2 binding energy from the clean face's vacuum level, in eV", "methods_and_checks": ["Plane-wave PAW DFT in VASP 6.6.1, as the difference of total energies with and without a core hole, corrected on a surface for the hole's periodic images. Each functional takes the same structure, which r²SCAN+rVV10 in our DFT code relaxed, mostly from a learned potential's proposal. Each element's binding energies are tied to one measured line, so the functionals' agreement on their size shows little, and it's their changes between members that test them. The runs have a frozen core, and on our test molecules r²SCAN's 2p shifts of Al, Si, P and S were on average 6 to 7% larger than all-electron PySCF's, by up to 0.6 eV, and some metals' were off by as large a share or more. A small shift whose initial- and final-state parts nearly cancel can be off by a larger one. A member with unlike atoms of an element gives the sort that its note names. Unless the quantity names an element, that atom can be of another element from one member to the next, as the one that binds comes first. Outside metals each face has its own zero, its vacuum level, so a change of binding energy between faces includes that of their potentials, and spectra wouldn't show it as it stands. Members can differ in their site and coverage, and their own records have the known errors."], "members": [{"member": "bare AlN(10-10)", "note": "3d5/2 of Mo in MoO2Cl2, bonded to 2 O and 2 Cl, and to N of the surface; its own record has a doubt; its sort is unchecked against measurements. Its energy was slow to settle, probably as electrons drifted into a level that the hole pulls down, so every functional's value may include some or all of that transfer. Its values, but for PBEsol's, are from a second start, which stops sooner, with less transfer of electrons, and where a transfer is real the first may be the better.", "HSE06": 237.71, "PBEsol": 236.52}, {"member": "AlN(10-10), with one F on each top Al and one H on each top N", "note": "3d5/2 of Mo in MoO2Cl2, bonded to 2 O and 2 Cl, and to 2 F of the surface; its own record has a doubt; its sort is unchecked against measurements", "r²SCAN": 238.54, "HSE06": 239.19, "PBEsol": 238.01}, {"member": "AlN(10-10), with one NH₂ on each top Al and one H on each top N", "note": "3d5/2 of Mo in MoO2Cl2, bonded to 2 O and 2 Cl, and to 2 N of the surface; its own record has a doubt; its sort is unchecked against measurements. Its energy was slow to settle, probably as electrons drifted into a level that the hole pulls down, so every functional's value may include some or all of that transfer.", "r²SCAN": 236.13, "HSE06": 236.86, "PBEsol": 235.59}, {"member": "AlN(10-10), with one OH on each top Al and one H on each top N", "note": "3d5/2 of Mo in MoO2Cl2, bonded to 2 O and 2 Cl, and to 2 O of the surface; its own record has a doubt; its sort is unchecked against measurements. Its energy was slow to settle, probably as electrons drifted into a level that the hole pulls down, so every functional's value may include some or all of that transfer.", "r²SCAN": 237.37, "HSE06": 238.04, "PBEsol": 236.81}]}, {"quantity": "shift from free MoO2Cl2's Mo bonded to 2 O and 2 Cl, in eV", "methods_and_checks": ["Plane-wave PAW DFT in VASP 6.6.1, as the difference of total energies with and without a core hole, corrected on a surface for the hole's periodic images. Each functional takes the same structure, which r²SCAN+rVV10 in our DFT code relaxed, mostly from a learned potential's proposal. Each element's binding energies are tied to one measured line, so the functionals' agreement on their size shows little, and it's their changes between members that test them. The runs have a frozen core, and on our test molecules r²SCAN's 2p shifts of Al, Si, P and S were on average 6 to 7% larger than all-electron PySCF's, by up to 0.6 eV, and some metals' were off by as large a share or more. A small shift whose initial- and final-state parts nearly cancel can be off by a larger one. A member with unlike atoms of an element gives the sort that its note names. Unless the quantity names an element, that atom can be of another element from one member to the next, as the one that binds comes first. Outside metals each face has its own zero, its vacuum level, so a change of binding energy between faces includes that of their potentials, and spectra wouldn't show it as it stands. Members can differ in their site and coverage, and their own records have the known errors."], "members": [{"member": "bare AlN(10-10)", "note": "3d5/2 of Mo in MoO2Cl2, bonded to 2 O and 2 Cl, and to N of the surface; counted from free MoO2Cl2's Mo bonded to 2 O and 2 Cl; its own record has a doubt; its sort is unchecked against measurements. Its energy was slow to settle, probably as electrons drifted into a level that the hole pulls down, so every functional's value may include some or all of that transfer. Its values, but for PBEsol's, are from a second start, which stops sooner, with less transfer of electrons, and where a transfer is real the first may be the better.", "HSE06": -2.56, "PBEsol": -2.62}, {"member": "AlN(10-10), with one F on each top Al and one H on each top N", "note": "3d5/2 of Mo in MoO2Cl2, bonded to 2 O and 2 Cl, and to 2 F of the surface; counted from free MoO2Cl2's Mo bonded to 2 O and 2 Cl; its own record has a doubt; its sort is unchecked against measurements", "r²SCAN": -1.07, "HSE06": -1.09, "PBEsol": -1.14}, {"member": "AlN(10-10), with one NH₂ on each top Al and one H on each top N", "note": "3d5/2 of Mo in MoO2Cl2, bonded to 2 O and 2 Cl, and to 2 N of the surface; counted from free MoO2Cl2's Mo bonded to 2 O and 2 Cl; its own record has a doubt; its sort is unchecked against measurements. Its energy was slow to settle, probably as electrons drifted into a level that the hole pulls down, so every functional's value may include some or all of that transfer.", "r²SCAN": -3.49, "HSE06": -3.41, "PBEsol": -3.55}, {"member": "AlN(10-10), with one OH on each top Al and one H on each top N", "note": "3d5/2 of Mo in MoO2Cl2, bonded to 2 O and 2 Cl, and to 2 O of the surface; counted from free MoO2Cl2's Mo bonded to 2 O and 2 Cl; its own record has a doubt; its sort is unchecked against measurements. Its energy was slow to settle, probably as electrons drifted into a level that the hole pulls down, so every functional's value may include some or all of that transfer.", "r²SCAN": -2.25, "HSE06": -2.23, "PBEsol": -2.34}]}, {"quantity": "Cl 2p3/2 binding energy from the clean face's vacuum level, in eV", "methods_and_checks": ["Plane-wave PAW DFT in VASP 6.6.1, as the difference of total energies with and without a core hole, corrected on a surface for the hole's periodic images. Each functional takes the same structure, which r²SCAN+rVV10 in our DFT code relaxed, mostly from a learned potential's proposal. Each element's binding energies are tied to one measured line, so the functionals' agreement on their size shows little, and it's their changes between members that test them. The runs have a frozen core, and on our test molecules r²SCAN's 2p shifts of Al, Si, P and S were on average 6 to 7% larger than all-electron PySCF's, by up to 0.6 eV, and some metals' were off by as large a share or more. A small shift whose initial- and final-state parts nearly cancel can be off by a larger one. A member with unlike atoms of an element gives the sort that its note names. Unless the quantity names an element, that atom can be of another element from one member to the next, as the one that binds comes first. Outside metals each face has its own zero, its vacuum level, so a change of binding energy between faces includes that of their potentials, and spectra wouldn't show it as it stands. Members can differ in their site and coverage, and their own records have the known errors."], "members": [{"member": "bare AlN(10-10)", "note": "2p3/2 of Cl in MoO2Cl2, bonded to Mo, and to Al of the surface; its own record has a doubt; its sort is unchecked against measurements", "r²SCAN": 204.2, "HSE06": 204.2, "PBEsol": 204.22}, {"member": "AlN(10-10), with one F on each top Al and one H on each top N", "note": "2p3/2 of Cl in MoO2Cl2, bonded to Mo; its sort is unchecked against measurements", "r²SCAN": 204.77, "HSE06": 204.78, "PBEsol": 204.77}, {"member": "AlN(10-10), with one NH₂ on each top Al and one H on each top N", "note": "2p3/2 of Cl in MoO2Cl2, bonded to Mo; the mean of 1 at 202.04 and 1 at 202.67 in r²SCAN; its sort is unchecked against measurements", "r²SCAN": 202.35, "HSE06": 202.36, "PBEsol": 202.38}, {"member": "AlN(10-10), with one OH on each top Al and one H on each top N", "note": "2p3/2 of Cl in MoO2Cl2, bonded to Mo; its sort is unchecked against measurements", "r²SCAN": 203.47, "HSE06": 203.48, "PBEsol": 203.46}], "agreement": {"margin": 0.1, "all methods": {"on_each_member's_sign": {"agree": 4, "disagree": 0}, "on_each_pair's_order": {"agree": 6, "disagree": 0}}, "HSE06 against r²SCAN": {"on_each_member's_sign": {"agree": 4, "disagree": 0}, "on_each_pair's_order": {"agree": 6, "disagree": 0}, "mean_difference": 0.0075, "mean_absolute_difference_as_percent_of_the_mean_size": 0.0, "mean_absolute_difference_in_changes_between_members_as_percent_of_their_mean_size": 0.4}, "PBEsol against r²SCAN": {"on_each_member's_sign": {"agree": 4, "disagree": 0}, "on_each_pair's_order": {"agree": 6, "disagree": 0}, "mean_difference": 0.01, "mean_absolute_difference_as_percent_of_the_mean_size": 0.0, "mean_absolute_difference_in_changes_between_members_as_percent_of_their_mean_size": 1.8}}}, {"quantity": "shift from free MoO2Cl2's Cl bonded to Mo, in eV", "methods_and_checks": ["Plane-wave PAW DFT in VASP 6.6.1, as the difference of total energies with and without a core hole, corrected on a surface for the hole's periodic images. Each functional takes the same structure, which r²SCAN+rVV10 in our DFT code relaxed, mostly from a learned potential's proposal. Each element's binding energies are tied to one measured line, so the functionals' agreement on their size shows little, and it's their changes between members that test them. The runs have a frozen core, and on our test molecules r²SCAN's 2p shifts of Al, Si, P and S were on average 6 to 7% larger than all-electron PySCF's, by up to 0.6 eV, and some metals' were off by as large a share or more. A small shift whose initial- and final-state parts nearly cancel can be off by a larger one. A member with unlike atoms of an element gives the sort that its note names. Unless the quantity names an element, that atom can be of another element from one member to the next, as the one that binds comes first. Outside metals each face has its own zero, its vacuum level, so a change of binding energy between faces includes that of their potentials, and spectra wouldn't show it as it stands. Members can differ in their site and coverage, and their own records have the known errors."], "members": [{"member": "bare AlN(10-10)", "note": "2p3/2 of Cl in MoO2Cl2, bonded to Mo, and to Al of the surface; counted from free MoO2Cl2's Cl bonded to Mo; its own record has a doubt; its sort is unchecked against measurements", "r²SCAN": -2.34, "HSE06": -2.39, "PBEsol": -2.35}, {"member": "AlN(10-10), with one F on each top Al and one H on each top N", "note": "2p3/2 of Cl in MoO2Cl2, bonded to Mo; counted from free MoO2Cl2's Cl bonded to Mo; its sort is unchecked against measurements", "r²SCAN": -1.78, "HSE06": -1.81, "PBEsol": -1.8}, {"member": "AlN(10-10), with one NH₂ on each top Al and one H on each top N", "note": "2p3/2 of Cl in MoO2Cl2, bonded to Mo; the mean of 1 at -4.50 and 1 at -3.88 in r²SCAN; counted from free MoO2Cl2's Cl bonded to Mo; its sort is unchecked against measurements", "r²SCAN": -4.19, "HSE06": -4.23, "PBEsol": -4.19}, {"member": "AlN(10-10), with one OH on each top Al and one H on each top N", "note": "2p3/2 of Cl in MoO2Cl2, bonded to Mo; counted from free MoO2Cl2's Cl bonded to Mo; its sort is unchecked against measurements", "r²SCAN": -3.07, "HSE06": -3.11, "PBEsol": -3.11}], "agreement": {"margin": 0.1, "all methods": {"on_each_member's_sign": {"agree": 4, "disagree": 0}, "on_each_pair's_order": {"agree": 6, "disagree": 0}}, "HSE06 against r²SCAN": {"on_each_member's_sign": {"agree": 4, "disagree": 0}, "on_each_pair's_order": {"agree": 6, "disagree": 0}, "mean_difference": -0.04, "mean_absolute_difference_as_percent_of_the_mean_size": 1.4, "mean_absolute_difference_in_changes_between_members_as_percent_of_their_mean_size": 0.8}, "PBEsol against r²SCAN": {"on_each_member's_sign": {"agree": 4, "disagree": 0}, "on_each_pair's_order": {"agree": 6, "disagree": 0}, "mean_difference": -0.0175, "mean_absolute_difference_as_percent_of_the_mean_size": 0.6, "mean_absolute_difference_in_changes_between_members_as_percent_of_their_mean_size": 1.6}}}, {"quantity": "O 1s binding energy from the clean face's vacuum level, in eV", "methods_and_checks": ["Plane-wave PAW DFT in VASP 6.6.1, as the difference of total energies with and without a core hole, corrected on a surface for the hole's periodic images. Each functional takes the same structure, which r²SCAN+rVV10 in our DFT code relaxed, mostly from a learned potential's proposal. Each element's binding energies are tied to one measured line, so the functionals' agreement on their size shows little, and it's their changes between members that test them. The runs have a frozen core, and on our test molecules r²SCAN's 2p shifts of Al, Si, P and S were on average 6 to 7% larger than all-electron PySCF's, by up to 0.6 eV, and some metals' were off by as large a share or more. A small shift whose initial- and final-state parts nearly cancel can be off by a larger one. A member with unlike atoms of an element gives the sort that its note names. Unless the quantity names an element, that atom can be of another element from one member to the next, as the one that binds comes first. Outside metals each face has its own zero, its vacuum level, so a change of binding energy between faces includes that of their potentials, and spectra wouldn't show it as it stands. Members can differ in their site and coverage, and their own records have the known errors."], "members": [{"member": "bare AlN(10-10)", "note": "1s of O in MoO2Cl2, bonded to Mo, and to Al of the surface; its own record has a doubt; its sort is unchecked against measurements. Its energy was slow to settle, probably as electrons drifted into a level that the hole pulls down, so every functional's value may include some or all of that transfer. Its values, but for PBEsol's, are from a second start, which stops sooner, with less transfer of electrons, and where a transfer is real the first may be the better.", "HSE06": 536.25, "PBEsol": 536.29}, {"member": "AlN(10-10), with one F on each top Al and one H on each top N", "note": "1s of O in MoO2Cl2, bonded to Mo; its sort is unchecked against measurements", "r²SCAN": 537.09, "HSE06": 537.15, "PBEsol": 537.11}, {"member": "AlN(10-10), with one NH₂ on each top Al and one H on each top N", "note": "1s of O in MoO2Cl2, bonded to Mo; its own record has a doubt; its sort is unchecked against measurements. Its energy was slow to settle, probably as electrons drifted into a level that the hole pulls down, so every functional's value may include some or all of that transfer.", "r²SCAN": 534.73, "HSE06": 534.75, "PBEsol": 534.77}, {"member": "AlN(10-10), with one OH on each top Al and one H on each top N", "note": "1s of O in MoO2Cl2, bonded to Mo; its sort is unchecked against measurements", "r²SCAN": 535.76, "HSE06": 535.83, "PBEsol": 535.76}]}, {"quantity": "shift from free MoO2Cl2's O bonded to Mo, in eV", "methods_and_checks": ["Plane-wave PAW DFT in VASP 6.6.1, as the difference of total energies with and without a core hole, corrected on a surface for the hole's periodic images. Each functional takes the same structure, which r²SCAN+rVV10 in our DFT code relaxed, mostly from a learned potential's proposal. Each element's binding energies are tied to one measured line, so the functionals' agreement on their size shows little, and it's their changes between members that test them. The runs have a frozen core, and on our test molecules r²SCAN's 2p shifts of Al, Si, P and S were on average 6 to 7% larger than all-electron PySCF's, by up to 0.6 eV, and some metals' were off by as large a share or more. A small shift whose initial- and final-state parts nearly cancel can be off by a larger one. A member with unlike atoms of an element gives the sort that its note names. Unless the quantity names an element, that atom can be of another element from one member to the next, as the one that binds comes first. Outside metals each face has its own zero, its vacuum level, so a change of binding energy between faces includes that of their potentials, and spectra wouldn't show it as it stands. Members can differ in their site and coverage, and their own records have the known errors."], "members": [{"member": "bare AlN(10-10)", "note": "1s of O in MoO2Cl2, bonded to Mo, and to Al of the surface; counted from free MoO2Cl2's O bonded to Mo; its own record has a doubt; its sort is unchecked against measurements. Its energy was slow to settle, probably as electrons drifted into a level that the hole pulls down, so every functional's value may include some or all of that transfer. Its values, but for PBEsol's, are from a second start, which stops sooner, with less transfer of electrons, and where a transfer is real the first may be the better.", "HSE06": -2.19, "PBEsol": -2.17}, {"member": "AlN(10-10), with one F on each top Al and one H on each top N", "note": "1s of O in MoO2Cl2, bonded to Mo; counted from free MoO2Cl2's O bonded to Mo; its sort is unchecked against measurements", "r²SCAN": -1.3, "HSE06": -1.29, "PBEsol": -1.36}, {"member": "AlN(10-10), with one NH₂ on each top Al and one H on each top N", "note": "1s of O in MoO2Cl2, bonded to Mo; counted from free MoO2Cl2's O bonded to Mo; its own record has a doubt; its sort is unchecked against measurements. Its energy was slow to settle, probably as electrons drifted into a level that the hole pulls down, so every functional's value may include some or all of that transfer.", "r²SCAN": -3.66, "HSE06": -3.69, "PBEsol": -3.69}, {"member": "AlN(10-10), with one OH on each top Al and one H on each top N", "note": "1s of O in MoO2Cl2, bonded to Mo; counted from free MoO2Cl2's O bonded to Mo; its sort is unchecked against measurements", "r²SCAN": -2.63, "HSE06": -2.61, "PBEsol": -2.7}]}, {"quantity": "shift from the substrate's own line, of a surface atom that the species has changed, in eV", "methods_and_checks": ["Plane-wave PAW DFT in VASP 6.6.1, as the difference of total energies with and without a core hole, corrected on a surface for the hole's periodic images. Each functional takes the same structure, which r²SCAN+rVV10 in our DFT code relaxed, mostly from a learned potential's proposal. Each element's binding energies are tied to one measured line, so the functionals' agreement on their size shows little, and it's their changes between members that test them. The runs have a frozen core, and on our test molecules r²SCAN's 2p shifts of Al, Si, P and S were on average 6 to 7% larger than all-electron PySCF's, by up to 0.6 eV, and some metals' were off by as large a share or more. A small shift whose initial- and final-state parts nearly cancel can be off by a larger one. A member with unlike atoms of an element gives the sort that its note names. Unless the quantity names an element, that atom can be of another element from one member to the next, as the one that binds comes first. Outside metals each face has its own zero, its vacuum level, so a change of binding energy between faces includes that of their potentials, and spectra wouldn't show it as it stands. Members can differ in their site and coverage, and their own records have the known errors."], "members": [{"member": "bare AlN(10-10)", "note": "2p3/2 of surface Al bonded to 3 N, and to O of the species; its own record has a doubt; its sort is unchecked against measurements", "r²SCAN": 0.31, "HSE06": 0.35, "PBEsol": 0.3}, {"member": "AlN(10-10), with one NH₂ on each top Al and one H on each top N", "note": "1s of surface N bonded to 2 H and Al, and to Mo of the species; the mean of 1 at 1.34 and 1 at 1.80 in r²SCAN; its sort is unchecked against measurements", "r²SCAN": 1.57, "HSE06": 1.56, "PBEsol": 1.46}], "agreement": {"margin": 0.1, "all methods": {"on_each_member's_sign": {"agree": 2, "disagree": 0}, "on_each_pair's_order": {"agree": 1, "disagree": 0}}, "HSE06 against r²SCAN": {"on_each_member's_sign": {"agree": 2, "disagree": 0}, "on_each_pair's_order": {"agree": 1, "disagree": 0}, "mean_difference": 0.015, "mean_absolute_difference_as_percent_of_the_mean_size": 2.7, "mean_absolute_difference_in_changes_between_members_as_percent_of_their_mean_size": 4.0}, "PBEsol against r²SCAN": {"on_each_member's_sign": {"agree": 2, "disagree": 0}, "on_each_pair's_order": {"agree": 1, "disagree": 0}, "mean_difference": -0.06, "mean_absolute_difference_as_percent_of_the_mean_size": 6.4, "mean_absolute_difference_in_changes_between_members_as_percent_of_their_mean_size": 7.9}}}]}